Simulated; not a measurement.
{"formula": "KCu3F8", "space_group": "C2/m", "property": "band gap", "method": {"name": "HSE06, without phonons or spin–orbit coupling", "program": "dft", "known_error": "In our tests on 44 magnetic insulators of 3d metals, HSE06 missed the measured gap, mostly an edge of absorption, by 0.7 eV on average, and was usually too wide."}, "notes": ["Whether the gap is direct is judged in the zone of the magnetic cell, which is twice as large as the crystal's primitive cell and folds its bands.", "HSE06 can hold up moments and open a false gap in a compound of more than divalent copper that is really a metal.", "Excitations within a partly filled d shell can absorb light far below this gap.", "The remaining notes are on the crystal's structure and ground state.", "r²SCAN can choose the wrong magnetic order, or give one to a crystal that really has none."], "values": {"band_gap_eV": 2.66, "gap_type": "indirect, but nearly direct", "least_direct_gap_eV": 2.67}, "structure": {"cell": {"a": 8.902, "b": 6.819, "c": 4.965, "beta": 95.61}, "sites": [["K", "2a", 0, 0, 0], ["Cu", "2b", 0, 0.5, 0], ["Cu", "4f", 0.25, 0.25, 0.5], ["F", "4i", 0.1632, 0, 0.5783], ["F", "4i", 0.3245, 0, 0.1791], ["F", "8j", 0.0837, 0.3062, 0.2507]], "relaxed_in": "r²SCAN", "starting_structure": "a calculated one from the Alexandria database"}, "ground_state": {"method": "r²SCAN", "program": "dft", "energy_above_hull_meV_per_atom": 27, "band_gap_eV": 0.44, "magnetic_order": "antiferromagnetic"}, "run_times": {"this_property": ["HSE06 single point with band energies (24 atoms, 3×3×3 k-mesh, bands at 6 k-points, spin-polarised): 39 s on 16 vCPUs (AMD EPYC)."]}}